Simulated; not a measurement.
{"formula": "Nd10S19", "space_group": "P4_2/n", "property": "point defect", "of": {"defect": "P on S's site", "site": ["S", "8g", 0.0779, 0.612, 0.7501]}, "method": {"name": "DD-RSH-CAM supercell at one k-point, with the atoms held where r²SCAN left them after a search in PBEsol, and corrected for its size", "program": "VASP 6.6.1, with our DFT code for the band gap and the permittivities, and pydefect 0.10.1 for the correction", "known_error": "Four deep acceptors' levels were 0.4 to 1.2 eV deeper than measured."}, "notes": ["VASP then ran DD-RSH-CAM on two of the defect's structures and on the perfect cell, with the atoms held. Those are the states that were stable in r²SCAN or might become so, and the hybrid hasn't tested any other charge. The valence-band top is the perfect cell's highest level, moved by r²SCAN's step from its k-point to the true top, and the gap of 1.3 eV is DD-RSH-CAM's by our DFT code. The 4f electrons of Nd are held in the core, so any band edge, level or trapping that they would bring is left out. DD-RSH-CAM's share of exact exchange falls from 100% at short range to 13% at long range, which is the inverse of the crystal's electronic permittivity, and is half way between at 0.4 Å.", "Only the nearest neighbours are listed, so longer bonds may be left out.", "The remaining notes are on the crystal's structure and ground state.", "Nd is calculated as trivalent, with its 4f electrons held in the core, so their moment and levels are left out. Its PAW file is pslibrary's, regenerated with an added f projector that was set by agreement with VASP."], "caution": "Some of these results are doubtful; see the notes after them.", "values": {"host_band_gap_eV": 1.32, "stable_charges": null, "transition_levels": [{"charges": "+1/-1", "above_valence_band_eV": null, "below_conduction_band_eV": null}]}, "structure": {"origin_choice": 2, "cell": {"a": 8.967, "c": 16.221}, "sites": [["Nd", "4e", 0.75, 0.25, 0.1142], ["Nd", "8g", 0.0408, 0.1517, 0.3774], ["Nd", "8g", 0.0557, 0.1455, 0.8973], ["S", "2a", 0.25, 0.25, 0.25], ["S", "4e", 0.75, 0.25, 0.4342], ["S", "8g", 0.0298, 0.6978, 0.2509], ["S", "8g", 0.049, 0.1517, 0.0737], ["S", "8g", 0.0532, 0.1482, 0.5619], ["S", "8g", 0.0779, 0.612, 0.7501]], "relaxed_in": "r²SCAN", "starting_structure": "a calculated one from the Materials Project"}, "ground_state": {"method": "r²SCAN", "program": "our DFT code", "energy_above_hull_meV_per_atom": 0, "magnetic_order_without_4f_moments": "none"}, "notes_on_the_results": {"notes": ["Charges from +1 to −1 were calculated, in a supercell of 116 atoms whose images lie 12.7 Å apart. There, at one mean-value k-point, away from Γ, VASP relaxed eleven defect structures with PBEsol, and then, with r²SCAN, the best at each charge that the defect held. A relaxation stops, often at its first step in the second functional, once it is predicted to gain under 4 meV more in the first or 8 meV in the second, and that gain is counted. One that runs out of steps may have up to 50 meV left. The size correction (after Kumagai and Oba) uses a static permittivity of 15.8 to 18.9 by axis. Of three sites it is on the one that is lowest at a charge of −1, by 1.90 and 2.14 eV in PBEsol. Its other charges were started only there, and on another site its levels may differ. Of the six sites that S has, only three were calculated.", "As the Fermi level rises through the gap, the defect's charge seems to go from +1 to −1. (+1/−1) isn't settled: at a charge of 0, the search for a trapped hole found only one that has at most a quarter of its orbital on any one atom, and whose depth this method can't give. Whatever that state's energy, the charges +1 and −1 cross 0.54 eV above the valence-band top and 0.79 eV below the conduction-band bottom, so the acceptor level is at least that deep. The charge of +1 may not be stable at all, since the state at a charge of 0 may lie lower.", "Counting from the valence-band top, the study from r²SCAN's energies, in HSE06's gap of 1.2 eV, has (+1/−1) unsettled at 0.41 eV.", "At a charge of −1, it has 2 S at 2.13 to 2.17 Å, where S had 1 S at 2.14 Å, and one S atom has moved 0.7 Å towards the defect's site. At a charge of +1, it has 2 S at 2.06 to 2.48 Å, where S had 1 S at 2.14 Å, and lies 0.4 Å off the site.", "At a charge of −1, DD-RSH-CAM leaves a force of 0.8 eV/Å, net of any in the perfect cell, on an atom, so that state might gain up to some tenths of an eV by relaxing.", "The remaining notes are on the crystal's structure and ground state.", "At its size, the gap in r²SCAN is typically 20 to 40% too narrow, by our tests, and can be under half the real one."]}, "run_times": {"this_property": ["Our DFT code, r²SCAN DFPT permittivity and Born charges with their ground state (58 atoms, 36 k-points, 144-point k-mesh for the field's response in a reduced basis): 14 min on 32 vCPUs (AMD EPYC).", "Our DFT code, RPA@r²SCAN dielectric matrix at one q-point with its ground state (58 atoms, 1 k-point, 5,441 empty bands, 100 eV screening cutoff): 8.9 min on 16 vCPUs (AMD EPYC).", "Our DFT code, DD-RSH-CAM single point (58 atoms, 4 k-points): 4.1 min on 32 vCPUs (Intel Xeon).", "Our DFT code, r²SCAN single point (58 atoms, 8 k-points): 35 s on 4 vCPUs (AMD EPYC).", "Our DFT code, HSE06 single point (58 atoms, 4 k-points): 3.5 min on 32 vCPUs (AMD EPYC).", "Our DFT code, r²SCAN single point with band energies (58 atoms, 18 k-points, bands at 4 k-points): 19 s on 16 vCPUs (AMD EPYC).", "Our DFT code, r²SCAN DFPT Γ-point phonons, permittivity and Born charges with their ground state (58 atoms, 36 k-points, 144-point k-mesh for the field's response in a reduced basis): 18 min on one H100 GPU.", "pydefect, finite-size charge corrections, 22 runs: 2 to 5 s each on 4 vCPUs, summing to 61 s.", "Its runs, timed or not, include those on the perfect crystal, and the semilocal search for the defect's structures."]}}